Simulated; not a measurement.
{"formula": "LaRh", "space_group": "Cmcm", "property": "a structure, formation energy and energy above competing phases from up to four learned potentials", "method": {"name": "a look by learned potentials, starting from the crystal as relaxed in r²SCAN", "program": "UPET 0.3.1; MACE 0.3.16; ASE 3.30", "run_in": "the learned potential PET-MAD", "as_run": ["Learned potentials relaxed the crystal again, with its symmetry kept, so the structure and all values here come from their relaxations and not from DFT's. They give no moments and no gap. This is PET-MAD's structure."], "in_general": "Up to four learned potentials, and not DFT, relax the crystal, its elements and its likeliest competing phases: PET-MAD 1.6 and PET-OMATPES, which learned r²SCAN, and PET-OMat and MACE-MPA-0, which learned PBE. The first that suits it gives the values. None has dispersion or tells magnetic orders apart. For nine in ten dense, nonmagnetic crystals, volume was within 1% of r²SCAN's, and energy above competing phases within 25 meV per atom. ASE relaxes each structure, and our own scripts compare their energies. A gas is taken as a solid, with a fixed correction to r²SCAN's gas in the potentials that learned that functional."}, "notes": ["potential | learned from | space group | volume (Å³ per atom) | formation energy (eV per atom) | height above the lowest mixture (meV per atom) | height above the formula's lowest other listed structure (meV per atom)", "Fixed settings of the potentials' relaxations of a crystal and its competing phases, unless a run says otherwise: BFGS moves the atoms and the cell together, in steps of up to 0.15 Å, until the forces are under 0.003 eV/Å or ten energies in a row lie within 0.04 meV per atom. It stops after 300 steps, or fewer in a cell of over 20 atoms, and has then settled only if its energy moved by under 2 meV per atom in the last fifth of those steps."], "caution": "Some of these results are doubtful; see the notes after them.", "values": {"volume_in_a_learned_potential_at_its_own_relaxed_structure_in_Å³_per_atom": 22.93, "formation_energy_in_a_learned_potential_at_its_own_relaxed_structures_in_eV_per_atom": -0.75, "energy_above_competing_phases_in_a_learned_potential_at_its_own_relaxed_structures_in_meV_per_atom": 43}, "structure": {"cell": {"a": 3.972, "b": 11.518, "c": 4.13}, "sites": [["La", "4c", 0, 0.1383, 0.25], ["Rh", "4c", 0, 0.4118, 0.25]], "relaxed_in": "r²SCAN", "starting_structure": "a calculated one from the Materials Project"}, "notes_on_the_results": {"notes": ["Learned potentials relaxed the crystal again, with its symmetry kept, so the structure and all values here come from their relaxations and not from DFT's. They give no moments and no gap. This is PET-MAD's structure.", "Relaxed LaRh: space group Cmcm, 4 atoms in the primitive cell, 22.93 Å³ per atom, 8.75 g/cm³", "{\"group\": \"Cmcm\", \"cell\": {\"a\": 3.79, \"b\": 11.134, \"c\": 4.348}, \"sites\": [[\"La\", \"4c\", 0, 0.1354, 0.25], [\"Rh\", \"4c\", 0, 0.4097, 0.25]]}", "Neighbours: La has 7 Rh (4 at 2.93, 1 at 3.05 and 2 at 3.15 Å) and 8 La (2 at 3.72, 2 at 3.79 and 4 at 3.85 Å). Rh has 7 La (4 at 2.93, 1 at 3.05 and 2 at 3.15 Å) and 2 Rh at 2.96 Å.", "PET-MAD | r²SCAN | Cmcm | 22.93 | −0.750 | −20 | 43", "PET-OMATPES | r²SCAN | Cmcm | 23.70 | −0.790 | −46 | 5", "PET-OMat | PBE | Cmcm | 23.92 | −0.716 | −34 | 22", "MACE-MPA-0 | PBE | Cmcm | 24.04 | −0.764 | −45 | 12", "Each potential's energies are on its own scale. It relaxed the elements too, and the listed phases that were likeliest to compete: 4 compounds of other formulas and one other structure of this formula. In PET-MAD the energy above these competing phases is 43 meV per atom, which is the height above the lowest other listed structure.", "In PET-MAD, PET-OMATPES and PET-OMat, the lowest mixture is 75% La₅Rh₄ (from the Materials Project, space group Pnma) and 25% LaRh₂ (from the Materials Project, space group Fd-3m), by atoms. In MACE-MPA-0, it is 70% La₄Rh₃ (from the Materials Project, space group I-43d) and 30% LaRh₂ (from the Materials Project, space group Fd-3m), by atoms. In each potential, the formula's lowest other listed structure is LaRh (from Alexandria, space group P6_3/mmc).", "The two that learned r²SCAN differ by 3% in volume, so the structure above is doubtful, and the other's may be the nearer to r²SCAN's own.", "Relaxing the crystal took 20 steps in PET-MAD, 18 steps in PET-OMATPES (from PET-MAD's result), 16 steps in PET-OMat and 19 steps in MACE-MPA-0."], "on_the_method": {"caveats": ["The two that learned r²SCAN differ by 3% in volume, so the structure above is doubtful, and the other's may be the nearer to r²SCAN's own."]}}, "run_times": {"this_calculation": ["The learned potentials MACE-MPA-0, PET-MAD, PET-OMat and PET-OMATPES, relaxation in each, 9 runs: from 17 s (4 atoms) to 51 s (36 atoms) on 4 vCPUs, summing to 4.6 min."]}}